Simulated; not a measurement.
{"formula": "Pd4AuBi2", "space_group": "C2/m", "property": "electric field gradients and quadrupole couplings", "method": {"name": "r²SCAN", "program": "our DFT code", "known_error": "These runs use's own PAW data, which differ from the ground state's."}, "notes": ["Spin–orbit coupling is left out, which can move the gradients at and beside Au and Bi. In our tests it moved some heavy elements' by next to nothing, and Bi's in Bi₂Se₃ by over half."], "caution": "Some of these results are doubtful; see the notes after them.", "structure": {"cell": {"a": 14.279, "b": 6.17, "c": 6.777, "beta": 117.71}, "sites": [["Pd", "4g", 0, 0.2428, 0], ["Pd", "4i", 0.1282, 0, 0.849], ["Pd", "8j", 0.2326, 0.2419, 0.2596], ["Au", "4i", 0.3927, 0, 0.6094], ["Bi", "4i", 0.1019, 0, 0.4032], ["Bi", "4i", 0.3672, 0, 0.1312]], "relaxed_in": "r²SCAN", "starting_structure": "a calculated one, made by putting other elements into a structure from the Materials Project or the Crystallography Open Database and relaxing it with the learned potential PET-OMat"}, "values": {"sites": {"Pd1": {"Vzz_1e21_V_per_m2": 3.1, "asymmetry": 0.51, "isotope": "105Pd", "quadrupole_coupling_size_MHz": 49.5, "highest_NQR_line_MHz": 14.2}, "Pd2": {"Vzz_1e21_V_per_m2": -3.67, "asymmetry": 0.62, "isotope": "105Pd", "quadrupole_coupling_size_MHz": 58.5, "highest_NQR_line_MHz": 16.5}, "Pd3": {"Vzz_1e21_V_per_m2": -1.74, "asymmetry": 0.62, "isotope": "105Pd", "quadrupole_coupling_size_MHz": 27.7, "highest_NQR_line_MHz": 7.81}, "Au": {"Vzz_1e21_V_per_m2": 10.0, "asymmetry": 0.92, "isotope": "197Au", "quadrupole_coupling_size_MHz": 132, "highest_NQR_line_MHz": 74.9}, "Bi1": {"Vzz_1e21_V_per_m2": -24.2, "asymmetry": 0.7, "Vzz_axis": "at 32° to its shortest bond (to Pd)", "isotope": "209Bi", "quadrupole_coupling_size_MHz": 247, "highest_NQR_line_MHz": 39.4}, "Bi2": {"Vzz_1e21_V_per_m2": 4.49, "asymmetry": 0.19, "Vzz_axis": "at 37° to its shortest bond (to Pd)", "isotope": "209Bi", "quadrupole_coupling_size_MHz": 45.8, "highest_NQR_line_MHz": 7.62}}}, "ground_state": {"method": "r²SCAN", "program": "our DFT code", "energy_above_hull_meV_per_atom": 23, "magnetic_order": "none"}, "notes_on_the_results": {"notes": ["The gradients are for atoms at rest. Vzz is the tensor's principal value of largest size. A coupling is the size of eQVzz/h, for the isotope's tabulated quadrupole moment Q (Stone, IAEA, INDC(NDS)-0833, 2021, and for Bi arXiv:2503.19488). A site's number counts its element's sites in the structure's order.", "At Bi2, a coarser mesh of k-points changes the gradient by 13%.", "By Löwdin's projections in our DFT code, Bi1's p orbital along the axis of Vzz holds 1.11 electrons, and the two across it 1.03 each on average; Bi2's p orbital along the axis of Vzz holds 1.06 electrons, and the two across it 1.05 each on average. These counts move charge from anions to cations, so they compare only between sites with like neighbours, and to about 0.03 electron. In our tests an imbalance of under 0.2 electron followed the gradient poorly.", "The gradient at Pd1, Pd2 and Pd3 is what is left of large parts that cancel. In our repeats of gradients over 0.3 × 10²¹ V/m² that passed our other checks, our DFT code's and VASP's sizes differed by over a quarter at 3 of 36 sites of Pd.", "The gradient at Au is less sure than the known error says. Those of linear gold(I) were 11 to 38% too small, and those of square-planar gold(III) up to 1.9 mm/s off, most of all where the measured one is near zero.", "At Pd1, Pd2, Pd3 and Au, a coarser mesh of k-points may change the gradient by up to a quarter, or by 0.04 × 10²¹ V/m² where it is small.", "Where the asymmetry is near 1, Vzz's sign and axis say little."]}, "run_times": {"this_property": ["Our DFT code, r²SCAN single point with electric field gradients (14 atoms, 768 k-points): 40 s on 16 vCPUs (Intel Xeon).", "Our DFT code, r²SCAN single point with electric field gradients on a coarser k-mesh as a check (14 atoms, 320 k-points): 58 s on 4 vCPUs (Intel Xeon).", "Our DFT code, r²SCAN single point (14 atoms, 320 k-points): 56 s on 16 vCPUs (Intel Xeon).", "Together these used 29 vCPU-minutes."]}}